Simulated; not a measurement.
{"formula": "NH4SnBr3", "space_group": "R3", "property": "band gap", "method": {"name": "HSE06, without phonons or spin–orbit coupling, but for the values that name the coupling", "program": "our DFT code", "known_error": ""}, "notes": ["HSE06's band edges were sought on its k-mesh, at points where the ground state's bands lie at or near their edges, and where its own levels pointed to a narrower gap. So a place that symmetry doesn't fix is usually taken from those bands, and is only rough.", "The change that spin–orbit coupling makes to the gap is from HSE06 made self-consistent with it.", "If this is a halide perovskite, its gap with the coupling is far too narrow: in our tests by 0.5 eV with germanium, and in static cubic cells by 1.1 to 2.1 with tin and 1.5 with lead.", "Coordinates of k are in the reciprocal axes of the conventional cell."], "structure": {"cell": {"a": 7.696, "c": 11.524}, "sites": [["N", "3a", 0, 0, 0], ["H", "3a", 0, 0, 0.089], ["H", "9b", 0.1308, 0.0086, 0.9707], ["Sn", "3a", 0, 0, 0.4455], ["Br", "9b", 0.0004, 0.429, 0.9102]], "relaxed_in": "r²SCAN+rVV10", "starting_structure": "a calculated one from the Open Quantum Materials Database"}, "values": {"band_gap_eV": 2.1, "gap_type": "indirect", "valence_top_at": "zone-boundary point k = (0, 0, 1.5)", "conduction_bottom_at": "near k = (0, 0, 1.19)", "least_direct_gap_eV": 2.32, "least_direct_gap_at": "near k = (0, 0, 1.36)", "band_gap_with_spin_orbit_eV": 1.89, "least_direct_gap_with_spin_orbit_eV": 2.05}, "ground_state": {"method": "r²SCAN+rVV10", "program": "our DFT code", "energy_above_hull_meV_per_atom": 33, "band_gap_eV": 1.75, "band_gap_with_spin_orbit_eV": 1.55, "magnetic_order": "none"}, "repeats": [{"of": "relaxation and ground state", "report": ["VASP relaxed NH₄SnBr₃ again in r²SCAN+rVV10, from our DFT code's structure but with its own starting spins, with VASP's own PAW files and energies of the elements. Our DFT code's values are in brackets.", "It has space group R3, with a = 7.702 Å (7.696 Å), c = 11.498 Å (11.524 Å), and no atom shifted by more than 0.009 Å within the cell.", "Formation energy: −0.646 eV per atom (−0.644).", "Volume: 21.87 Å³ per atom (21.90).", "Gap in HSE06: 2.08 eV (2.10).", "Gap in r²SCAN+rVV10: 1.74 eV (1.75).", "For the gap, VASP ran HSE06 on a coarse k-mesh. Its gap is corrected by the change in our DFT code's from that mesh to the ground state's, which is +0.02 eV."], "run_times": {"this_calculation": ["The learned potential PET-OMat, finite-difference Hessian to precondition DFT's relaxation, 7 runs (9 atoms): 10 to 15 s each on 4 vCPUs (Intel Xeon), summing to 87 s."]}}], "notes_on_the_results": {"notes": ["At their nearest, the two edges' k-points lie 0.17 Å⁻¹ apart."]}, "run_times": {"this_property": ["Our DFT code, HSE06 single point with band energies, 2 runs (9 atoms): 17 s (3×3×3 k-mesh, bands at 3 k-points) and 19 s (50 k-points, bands at 2 k-points) on 16 vCPUs (Intel Xeon).", "Our DFT code, HSE06+SOC single point with band energies (9 atoms, 3×3×3 k-mesh, bands at 3 k-points): 2.6 min on 16 vCPUs (Intel Xeon).", "Together these used 51 vCPU-minutes."]}}